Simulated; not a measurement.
{"title": "O₃ breaking its O–O bond, on bare θ-TaN(0001), ending in Ta", "sort": "an etchant's dissociation", "process": "chemical etching, by neutral molecules or atoms in a vacuum, with no ions, light or solvent", "equation": "the surface + O₃(g) → O (on 3 Ta) + O₂ (near the surface, with no covalent bond to it)", "notation": "A star marks an atom that is bound to the rest of the solid, a dot a dangling bond, and (g) one molecule or atom in the gas.", "surface": "bare θ-TaN(0001), ending in Ta.", "molecules": ["O₃, ozone"], "series": [{"series": "A molecule breaks one of its bonds on a bare surface (the surface: bare θ-TaN(0001), ending in Ta)", "what_changes": "the etchant", "here": "O₃"}, {"series": "A molecule breaks one of its bonds on a bare surface (the etchant: O₃)", "what_changes": "the surface and its site", "here": "bare θ-TaN(0001), ending in Ta"}], "method": {"slab": "The slab was cut from the bulk crystal, with 7 atomic layers, and Ta outermost on both sides. The lowest 3 are held at the bulk's places. For this record DFT relaxed all but the 36 held atoms of the slab's 84 (Ta₄₈N₃₆), in a periodic cell of 10.15 by 10.15 Å at 120° (0.89 nm²) that is 27.5 Å high.", "dft": "Plane-wave PAW DFT, with a cutoff of 540 eV (around which the plane waves fade out), a 3×3 mesh of k-points shifted from Γ by 0.5 and 0.5 of a step, Gaussian smearing of 0.2 eV and a dipole correction. Each gas is one molecule in a box, at the same cutoff. Structures were converged on r²SCAN+rVV10's own forces, to 0.03 eV/Å unless a doubt says otherwise, by our optimiser, in which a learned potential only chooses the next point. Each energy is then a single point with a search for lower electronic states, magnetic ones included. The values in rev-vdW-DF2 and RPBE are such single points on r²SCAN+rVV10's structures, and not those methods' own minima or saddles. RPBE has no dispersion term, so can put a state that dispersion binds, as it does a large adsorbed molecule, far too high.", "search": "Paths were searched with the potential PET-MAD (PET-MAD-S 1.6, learned from r²SCAN without spin), with D3(BJ) added. From 2 choices of reacting atoms it relaxed 80 poses with the bonds half made, tried to climb from 1 of them to saddles, and drove the bonds from 10 other starts, and found 10 paths, repeats included. The choices were of these sorts: with only O drawn to Ta; with O drawn to Ta and O to Ta. One of the lowest paths was then tried in DFT. A lower path, or another reaction altogether, may exist. Any barrier between the gas and the path's start wasn't searched for in DFT. Beside those counts, a second search from 21 new starts, with another learned potential, offered DFT no further path. The lowest product was sought from poses of the whole gas, and then by 628 relaxations in another learned potential, with the fragments set down at random sites or as in like cases' products. DFT relaxed 1 of the forms that those searches gave. The times that are listed leave out those searches' runs on the potentials.", "zero_point_terms": "They are harmonic, from the vibrations of 7 atoms at and around the reacting bonds, with all the others held.", "warnings": "The optimiser's points go through the program's interface for dynamics, which can warn of a trajectory's energy whenever the search jumps to an unrelated structure. A real change of electronic state at a given structure shows against its single point, and is then listed as a doubt."}, "known_errors": ["This sort of step hasn't been checked against measurements. Where 17 saddles from the same search were set against experiments, mostly for small molecules on silicon and metals, r²SCAN+rVV10's energy from the gas was off by 0.38 eV on average (70% of their mean size), and too low in 16. In a related check of 14 measured bonds of H, O, Cl and I atoms to metals, r²SCAN+rVV10 overbound by a mean 12% (28% in the four with a halogen), where RPBE erred by 5%.", "In a random 44 steps with a whole barrier, a harder search from another seed moved that by a mean 0.04 eV (3%), and lowered no highest saddle by over 0.05 eV, but in two it found only a barrier 0.3 or 0.5 eV (5 or 48%) higher. Of eight with a partial or stray path, it lowered one by 1.05 eV (75% of those barriers' mean). Of 11 with no barrier, it gave a saddle in one. ", "Energies are electronic ones, extrapolated to no smearing, with no zero-point, thermal or entropy terms and no spin–orbit coupling. They hold for this slab and coverage, and the slab's size wasn't varied for this case."], "doubts": ["Some of these results are doubtful; see the notes after them."], "reacting_bonds": {"mechanism_searched": "One O–O bond parts. The halves were drawn towards open atoms of the surface, but are free to end anywhere, or to part further.", "site_and_mechanism": "with only O drawn to Ta", "bonds_to_break": ["O85–O86"], "pairs_that_the_search_drew_together": ["Ta73–O85"]}, "outcome": "No barrier was found along this path. DFT followed it downhill to the reacted state. It starts 0.21 eV below the reactants apart, with the gas's nearest atom 3.8 Å from one of the surface's. The lowest product found in which two of the gas's bonds have parted is 3 O (each on 3 Ta). The lowest product found with just one bond parted gives -7.76 eV in r²SCAN+rVV10, but has its O₂ on end or unbound.", "values": [{"quantity": "barrier from the path's start to its end", "definition": "No saddle was found, in r²SCAN+rVV10. The other methods didn't test that.", "eV": {"r²SCAN+rVV10": 0.0}}, {"quantity": "reaction energy", "definition": "The energy of the path's end less that of the reactants apart. It's negative where the step releases energy. The product is the minimum in which this path ends, and may not be the lowest.", "eV": {"r²SCAN+rVV10": -7.76, "rev-vdW-DF2": -6.96, "RPBE": -6.38}, "agreement": "The slab's 2 methods with dispersion agree on the sign, and span 0.80 eV, or 10% of r²SCAN+rVV10's value. RPBE, without dispersion, has the same sign as r²SCAN+rVV10.", "zero_point_term_to_add_eV": {"r²SCAN+rVV10": 0.01}}, {"quantity": "reaction energy to the lowest product found", "definition": "The energy of a further splitting, to the lowest product of a separate search over sites and conformers, which a learned potential proposed and DFT relaxed. No path to that product was calculated. This case's series take this value. In it O85 is bonded to Ta76, Ta73 and Ta84; O86 is bonded to Ta83, Ta73 and Ta82; O87 is bonded to Ta81, Ta82 and Ta84.", "eV": {"r²SCAN+rVV10": -19.0, "rev-vdW-DF2": -17.72, "RPBE": -16.18}, "agreement": "The slab's 2 methods with dispersion agree on the sign, and span 1.28 eV, or 7% of r²SCAN+rVV10's value. RPBE, without dispersion, has the same sign as r²SCAN+rVV10."}], "states": {"about": "All of these are r²SCAN+rVV10's, unless a key names another method. An atom's number is its place in the cell, and a bonded neighbour is any atom within about 1.3 times the sum of the covalent radii, which at a saddle can be a mere contact. Energies count from the surface before the step, with any arriving gas far away. Stiff vibrations are the harmonic ones above 1300 cm⁻¹, of the atoms around the reacting bonds alone. Atoms' moments are Hirshfeld's. Where a molecule has no bound empty level, its LUMO is a state of its box. A d band's centre is taken from 10 eV below the Fermi level to 5 eV above. The dipole is the whole cell's, and is positive where its positive end is on top.", "in_order": [{"state": "the surface before the step", "is": "a minimum", "bonded_neighbours_Å": {"Ta73": "N61 2.24, N70 2.24, N72 2.24"}, "bader_charges_e": {"Ta73": 0.79}, "work_function_eV": 5.23, "d_band_centres_from_the_fermi_level_eV": {"Ta73": 0.51}, "dipole_e_Å": 0.01}, {"state": "the arriving gas", "is": "a molecule of O₃", "lengths_Å": {"O85–O86": 1.27}, "bonded_neighbours_Å": {"O85": "O86 1.27", "O86": "O87 1.27, O85 1.27"}, "bader_charges_e": {"O85": -0.1, "O86": 0.21}, "moments_muB": {"molecule": 0.0, "O85": -0.34, "O87": 0.34}, "homo_lumo_gap_eV": {"r²SCAN+rVV10": 2.37}}, {"state": "the path's start", "is": "no minimum, but the point from which DFT's free relaxation began, as the potential's search placed it", "energy_eV": -0.21, "lengths_Å": {"O85–O86": 1.29, "Ta73–O85": 3.77}}, {"state": "the path's end", "is": "a minimum", "energy_eV": -7.76, "lengths_Å": {"O85–O86": 3.05, "Ta73–O85": 2.05}, "stiff_vibrations_per_cm": [1540], "bonded_neighbours_Å": {"Ta73": "O85 2.05, N70 2.25, N61 2.25, N72 2.25", "O85": "Ta73 2.05, Ta82 2.05, Ta83 2.05", "O86": "O87 1.21"}, "bader_charges_e": {"Ta73": 1.16, "O85": -1.23, "O86": -0.01, "sum over the atoms from the gas": -1.31}, "moments_muB": {"cell": 1.24, "Ta73": -0.02, "O85": -0.01, "O86": 0.97}, "work_function_eV": 5.18, "dipole_e_Å": 0.03, "other_bonds_since_the_reactants": "Ta82–O85 and Ta83–O85 formed"}]}, "structures": {"about": "Positions in Å of the reacting groups and the atoms that hold them, with the vacuum along +z. The minima and saddles are r²SCAN+rVV10's. The slab is periodic in its plane, so two bonded atoms may be printed a cell apart.", "the path's start": "N61 -1.69 5.86 13.18; N70 -4.23 4.39 13.18; N72 -1.69 2.93 13.18; Ta73 -2.54 4.39 14.66; Ta82 -5.08 2.93 14.65; Ta83 -5.08 5.86 14.65; O85 -3.01 4.35 18.39; O86 -3.06 4.35 19.68; O87 -3.76 5.26 20.23", "the path's end": "N61 -1.69 5.86 13.18; N70 -4.23 4.40 13.18; N72 -1.69 2.94 13.18; Ta73 -2.54 4.39 14.66; Ta82 -5.07 2.93 14.66; Ta83 -5.08 5.86 14.67; O85 -4.22 4.39 15.83; O86 -3.40 5.94 18.31; O87 -4.20 6.72 17.86"}, "notes_on_the_results": {"doubts": ["θ-TaN has the structure of WC, and isn't the usual hexagonal phase, ε. Barrier films are mostly cubic or amorphous.", "The program warned of the electronic state or energy of the lowest product (unconfirmed state).", "The program warned of the electronic state or energy of the surface before the step (unconfirmed nonmagnetic state).", "The program warned of the electronic state or energy of the path's start (uncompensated moments, unconfirmed state).", "The program warned of the electronic state or energy of the path's end (uncompensated moments)."]}, "run_times": ["search for the step's paths with the learned potential PET-MAD and D3(BJ) (87 atoms): 540 s on 16 vCPUs (Intel Xeon).", "starts for a second search with the learned potential PET-MAD and D3(BJ) (87 atoms): 460 s on 8 vCPUs (AMD EPYC).", "searches for saddles and their ends with a learned potential, and not DFT (87 atoms): 103 s on one shared H100.", "r²SCAN+rVV10 relaxation, with the learned potential PET-MAD choosing the steps, 3 runs (84 to 87 atoms): 310 to 13,924 s each on 16 vCPUs (AMD EPYC, AMD EPYC 9755, Intel Xeon).", "r²SCAN+rVV10 single point, with a search for lower electronic states, 5 runs (84 to 87 atoms): 2,282 to 10,220 s each on 16 vCPUs (AMD EPYC, AMD EPYC 9755, Intel Xeon).", "r²SCAN+rVV10 relaxation of a molecule in the DFT code, with the learned potential PET-MAD choosing the steps, 2 runs (3 atoms): 35 to 133 s each on 8 vCPUs (AMD EPYC).", "r²SCAN+rVV10 single point of a molecule in the DFT code, with a search for lower electronic states, 2 runs (3 atoms): 69 to 90 s each on 8 vCPUs (AMD EPYC).", "r²SCAN+rVV10 search for saddles and their ends in the DFT code, with the learned potential PET-MAD choosing the steps (87 atoms): 27,187 s on 16 vCPUs (Intel Xeon).", "rev-vdW-DF2 single point, with a search for lower electronic states, 3 runs (84 to 87 atoms): 709 to 998 s each on 16 vCPUs (AMD EPYC 9755, Intel Xeon 6975P-C).", "RPBE single point, with a search for lower electronic states, 3 runs (84 to 87 atoms): 655 to 1,078 s each on 16 vCPUs (Intel Xeon 6975P-C, Intel Xeon Platinum 8488C).", "rev-vdW-DF2 single point of a molecule in the DFT code, with a search for lower electronic states (3 atoms): 36 s on 8 vCPUs (AMD EPYC).", "RPBE single point of a molecule in the DFT code, with a search for lower electronic states (3 atoms): 18 s on 8 vCPUs (AMD EPYC).", "r²SCAN+rVV10 force constants by finite differences in the DFT code, 2 runs (84 to 87 atoms): 2,009 to 8,205 s each on 16 vCPUs (Intel Xeon 6975P-C, Intel Xeon Platinum 8488C).", "r²SCAN+rVV10 force constants by finite differences in the DFT code (3 atoms): 182 s on 8 vCPUs (AMD EPYC)."]}